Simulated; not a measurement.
{"formula": "EuIrP", "space_group": "P2_13", "property": "Mössbauer parameters", "of": {"nucleus": "151Eu"}, "method": {"name": "r²SCAN", "program": "dft", "known_error": "In our tests its isomer shifts missed 26 measured ones by 1.3 mm/s on average, of a range of 14."}, "notes": ["The parameters are for atoms at rest. Velocities are for the γ ray of 21.54 keV. The coupling is eQVzz, for the ground level's tabulated quadrupole moment Q of +903 mb (Stone, IAEA, INDC(NDS)-0833, 2021).", "The isomer shift is against EuF₃, from the density at the nucleus by a straight line that is fitted to the measured shifts of 26 sites. It spreads the shifts of Eu(II) about half as widely again as they are measured. For Eu(III) it has held only in oxides and a fluoride. Beside Cl and Br, r²SCAN left that ion partly divalent, and its shift 4 mm/s too low. We haven't compared this nucleus's calculated couplings with measured ones.", "Spin–orbit coupling is left out, which can move the gradients at and beside Eu and Ir. In our tests it moved some heavy elements' by next to nothing, and Bi's in Bi₂Se₃ by over half.", "The gradients are those of the magnetic state, whose order, uneven filling of the orbitals or slight distortion can give a site a gradient or an asymmetry that the structure's symmetry forbids.", "In a metal, Eu that is really trivalent or of intermediate valence can come out too nearly divalent, with a shift that is several mm/s too low.", "The remaining notes are on the crystal's structure and ground state.", "r²SCAN puts Eu's filled 4f levels too high, which narrows the gap of a compound of divalent Eu or closes it, and its volume can be 5% too small. It also binds trivalent Eu too weakly, by about 0.6 eV for each Eu atom beyond its usual error, in our test against measurement.", "r²SCAN can choose the wrong magnetic order in a metal."], "caution": "The crystal's structure or ground state is in some doubt; see the notes after the results.", "structure": {"cell": {"a": 6.252}, "sites": [["Eu", "4a", 0.1114, 0.1114, 0.1114], ["Ir", "4a", 0.4147, 0.4147, 0.4147], ["P", "4a", 0.8323, 0.8323, 0.8323]], "relaxed_in": "r²SCAN", "starting_structure": "a calculated one from the Materials Project"}, "values": {"sites": {"Eu": {"isomer_shift_mm_per_s": -8.1, "quadrupole_coupling_mm_per_s": -0.46, "Vzz_1e21_V_per_m2": -0.36, "asymmetry": 0, "Vzz_axis": "along ⟨111⟩ (along its bonds to Ir and P)"}}}, "ground_state": {"method": "r²SCAN", "program": "dft", "energy_above_hull_meV_per_atom": 0, "magnetic_order": "ferromagnetic", "kind_of_order_is_decided_in_this_method": false}, "notes_on_the_results": {"notes": ["No hyperfine field is given, since in our tests at Eu and Gd its contact part was 3 to 8 times the whole measured field.", "The remaining notes are on the crystal's structure and ground state.", "The magnetic order is undecided, since the lowest states are too close to rank with confidence.", "Spin–orbit coupling takes the ground state's density of states at the Fermi level from 0.80 to 1.07 per eV per atom. So large a change may come from a sharp peak, and is then unreliable."]}, "run_times": {"this_property": ["r²SCAN single point with electric field gradients, 2 runs (12 atoms, spin-polarised): 41 s (432 k-points) and 55 s (864 k-points) on 16 vCPUs (AMD EPYC)."]}}